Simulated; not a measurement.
{"formula": "Gd2TiO5", "space_group": "Pnma", "property": "band gap", "method": {"name": "HSE06, without phonons or spin–orbit coupling", "program": "dft", "known_error": "In our tests on 35 oxides of early transition metals to which it gave over 4 eV, HSE06's gap was always wider than the measured one, mostly an edge of absorption, by 1.0 eV on average."}, "notes": ["The least direct gap is taken within one spin.", "HSE06's band edges were sought on its k-mesh, at points where the ground state's bands lie at or near their edges, and where its own levels pointed to a narrower gap. So a place that symmetry doesn't fix is usually taken from those bands, and is only rough.", "HSE06 with spin–orbit coupling isn't set up here for magnets.", "Coordinates of k are in the reciprocal axes of the conventional cell.", "The remaining notes are on the crystal's structure and ground state.", "A crystal with this formula and space group has been made, but this one began from another, predicted structure, and needn't have the same arrangement of atoms.", "r²SCAN can choose the wrong magnetic order, or give one to a crystal that really has none."], "caution": "The crystal's structure or ground state is in some doubt; see the notes after the results.", "values": {"band_gap_eV": 4.81, "gap_type": "indirect, but nearly direct", "valence_top_at": "zone-boundary point k = (0, 0, 0.5)", "conduction_bottom_at": "Γ", "least_direct_gap_eV": 4.82, "least_direct_gap_at": "near k = (0.01, 0, 0.3)", "band_gap_with_spin_orbit_eV": null}, "structure": {"cell": {"a": 7.558, "b": 3.632, "c": 15.633}, "sites": [["Gd", "4c", 0.1237, 0.25, 0.2398], ["Gd", "4c", 0.1444, 0.25, 0.5743], ["Ti", "4c", 0.1407, 0.25, 0.9178], ["O", "4c", 0.2675, 0.25, 0.8195], ["O", "4c", 0.356, 0.25, 0.9864], ["O", "4c", 0.3912, 0.25, 0.4555], ["O", "4c", 0.391, 0.25, 0.1703], ["O", "4c", 0.4161, 0.25, 0.6476]], "relaxed_in": "r²SCAN", "starting_structure": "a calculated one from the Alexandria database"}, "ground_state": {"method": "r²SCAN", "program": "dft", "energy_above_hull_meV_per_atom": 46, "band_gap_eV": 3.46, "magnetic_order": "ferrimagnetic", "kind_of_order_is_decided_in_this_method": false}, "notes_on_the_results": {"notes": ["At their nearest, the two edges' k-points lie 0.20 Å⁻¹ apart.", "Both edges belong to the majority spin.", "The remaining notes are on the crystal's structure and ground state.", "The crystal lies 46 meV per atom above another structure of this formula, one from the Materials Project in space group Pnma too but with its atoms arranged differently.", "The magnetic order is undecided, since the lowest states are too close to rank with confidence.", "The gap depends on the order: in r²SCAN and on the same k-points, another state, with opposed spins and no net moment, has a gap that is 0.05 eV wider."]}, "run_times": {"this_property": ["HSE06 single point with band energies (32 atoms, 18 k-points, bands at 9 k-points, spin-polarised): 3.2 min on 16 vCPUs (AMD EPYC)."]}}